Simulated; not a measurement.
{"formula": "NbV5Ru6", "space_group": "Cmmm", "property": "magnetic ground state among collinear orders", "method": {"name": "r²SCAN", "program": "dft", "known_error": "On metals of V to Ni other than oxides and halides in our tests, it told rightly whether a magnet has a net moment or is an antiferromagnet in 82 of 96, made strong magnets' net moments 14% too large on average, and gave moments to 13 of 22 that have no magnetic order. Its competing phases and elements may have used any of our builds. Put on one zero, their energies agreed within 0.13 meV per atom in nine of ten, but about one magnetic run in fifty ended in another state."}, "notes": ["The moments are spins alone, and a site's is that within a sphere whose radius is about 0.4 of its atom's shortest bond.", "A label such as V1 counts that element's sites, in the structure's order.", "The polarisation is averaged over about 0.1 eV.", "Moments that are too large can reverse the polarisation's sign, as they do in iron.", "In our tests r²SCAN made most magnetic metals' net moments too large, a few by over half. A weak moment can be several times too large, and even a large one may not be real."], "caution": "Some of these results are doubtful; see the notes after them.", "values": {"magnetic_order": "ferromagnetic", "kind_of_order_is_decided_in_this_method": true, "net_moment_μB_per_formula_unit": 4.86, "magnetisation_T": 0.34, "site_moments_μB": {"Nb": 0.15, "V1": 0.73, "V2": 1.33, "V3": 0.76, "Ru1": -0.09, "Ru2": -0.14}, "spin_polarisation_at_fermi_level_percent": 71, "list_of_orders": [{"order": "parallel spins", "energy_meV_per_magnetic_atom": 0}, {"order": "spins opposed in half of the V2–V2 pairs at 2.92 Å, half of the V3–V3 pairs at 3.02 Å and none of the V2–V3 pairs at 3.05 Å", "energy_meV_per_magnetic_atom": 44}, {"order": "spins opposed in none of the V2–V2 pairs at 2.92 Å, all of the V3–V3 pairs at 3.02 Å and half of the V2–V3 pairs at 3.05 Å (0.3 to 1.3 μB on V)", "energy_meV_per_magnetic_atom": 46}, {"order": "spins opposed in all of the V2–V2 pairs at 2.92 Å, all of the V3–V3 pairs at 3.02 Å and none of the V2–V3 pairs at 3.05 Å", "energy_meV_per_magnetic_atom": 49}]}, "structure": {"cell": {"a": 4.27, "b": 12.798, "c": 6.104}, "sites": [["Nb", "2a", 0, 0, 0], ["V", "2d", 0, 0, 0.5], ["V", "4i", 0, 0.328, 0], ["V", "4j", 0, 0.3332, 0.5], ["Ru", "4l", 0, 0.5, 0.2617], ["Ru", "8n", 0, 0.1674, 0.2611]], "relaxed_in": "r²SCAN", "starting_structure": "a calculated one from the Alexandria database"}, "ground_state": {"method": "r²SCAN", "program": "dft", "energy_above_hull_meV_per_atom": 51}, "notes_on_the_results": {"notes": ["By their coarse meshes of k-points, the list's energies can be several meV off.", "This is the lowest state found from 28 collinear starts. The list's distances and energies, per V, are from rougher runs with fewer k-points, on the structure relaxed from parallel spins. With the two compared states relaxed and with the full k-points, the best other state (spins opposed in all of the V2–V2 pairs at 2.92 Å) lies 28 meV per V higher. The list leaves out further states, from +46 up.", "The best other state has relaxed into a structure that differs from the ground state's by a strain of up to 4.9% and shifts of up to 0.07 Å. A start with parallel spins that is relaxed from there reaches no clearly lower form."]}}